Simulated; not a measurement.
{"material": "amorphous Ta₈₉Al₁₁ oxide", "family": "optical oxide films and glasses", "design": {"base": "Ta", "second": "Al", "second_percent": 11, "third": null, "third_percent": 0, "fourth": null, "fourth_percent": 0}, "nominal_atomic_percent": {"Al": 3.24, "O": 70.5, "Ta": 26.25}, "method": "One cell of this glass, which learned potentials quenched from the melt and DFT then relaxed. One cell's values scatter about the glass's. Springs kept the hot anions from pairing. So fast a quench leaves more disorder than a real glass has, and the composition may really crystallise or unmix. VASP then calculated the cells in r²SCAN+rVV10 at one k-point, without spin. A cell counts as relaxed if no force is over 0.15 eV/Å. A learned potential proposes how the ions follow a strain or a field, and directions in which it slides are pinned. That can leave one cell's modulus a fifth too high. The moduli are Voigt's averages, an upper bound. Neighbours are counted within 1.32 times the cation's usual distance to its three nearest anions, and their means are over the cations. The mean bond length averages each kind of bond's median. The formation energy is from the elements' crystals and molecules, whose runs had their own cutoff and k-meshes, with no correction. The electrons' responses are plain r²SCAN's. The spectrum is of independent electrons on a finer mesh, with the empty bands raised by HSE06's shift. Tauc's line is fitted where α is 30,000 to 200,000 per cm, and no gap is given where it ends well below the cells' lowest transitions. The index is at 633 nm, from ε∞ in a finite field, with that spectrum's dispersion.", "check_against_measurements": {"summary": "Against measurements on dense films and bulk glasses of oxides and oxynitrides, this method's mean error, and its root-mean-square error in a change, were: density 1% low and 5% (45 cases); Young's modulus 18% low and 21% (29 cases); index 1% high and 3% (34 cases); dielectric constant κ 3% low and 37% (76 cases); Tauc gap 13% low and 23% (31 cases, and 1 with no value). Over amorphous materials of all sorts, they were 1% high and 2% for 50 bond lengths, and 1% high and 13% for 53 coordination numbers. No formation energy or thermal conductivity was compared.", "properties": {"density": {"bar": "met", "least_change_taken_as_resolved": "12%"}, "Young's modulus": {"bar": "missed, with an error in a change of 21% (23% among films), against a bar of 11% and 64% for predicting no change", "least_change_taken_as_resolved": "26%"}, "refractive index": {"bar": "missed, with an error in a change of 4.1% among films, against a bar of 3.5% and 19% for predicting no change", "least_change_taken_as_resolved": "7%"}, "dielectric constant κ": {"bar": "missed, with an error in a change of 37% (45% among films), against a bar of 15% and 90% for predicting no change", "least_change_taken_as_resolved": "57%"}, "Tauc gap": {"bar": "missed, with an error in a change of 23%, against a bar of 9% and 39% for predicting no change", "least_change_taken_as_resolved": "26%"}, "mean bond length": {"bar": "missed, with an error in a change of 2.7% among films, against a bar of 2% and 22% for predicting no change", "least_change_taken_as_resolved": "4%"}, "mean coordination number": {"bar": "missed, with an error in a change of 13% (15% among films), against a bar of 10% and 69% for predicting no change", "least_change_taken_as_resolved": "17%"}}}, "atoms_in_the_cell": {"Al": 3, "O": 72, "Ta": 27}, "density_g_per_cm3": 6.964, "youngs_modulus_gpa": 91.85, "mean_coordination": 5.567, "mean_bond_length_angstrom": 1.949, "formation_energy_ev_per_atom": -3.014, "static_dielectric_constant": 16.572, "refractive_index": 2.038, "tauc_gap_ev": 4.72, "bulk_modulus_gpa": 66.974, "shear_modulus_gpa": 36.121, "electronic_dielectric_constant": 3.986, "hse06_gap_between_levels_at_gamma_ev": 4.526, "failures": [], "structure_from_the_learned_potential": {"cubic_cell_side_angstrom": 11.366, "positions_angstrom": {"Al": [[6.959, 9.481, 0.638], [7.192, 0.374, 8.866], [0.4, 7.861, 2.196]], "O": [[7.281, 3.419, 6.302], [7.934, 7.609, 4.153], [7.111, 5.211, 11.01], [9.027, 9.017, 8.315], [2.821, 9.066, 10.29], [6.017, 8.072, 6.017], [4.086, 4.865, 7.005], [10.228, 7.979, 2.949], [9.915, 1.528, 3.074], [8.313, 9.428, 5.892], [4.017, 0.325, 9.362], [4.997, 6.658, 4.135], [2.971, 10.67, 3.22], [9.883, 9.779, 0.574], [0.025, 5.0, 4.138], [3.745, 2.074, 3.094], [8.586, 10.387, 3.238], [7.922, 1.125, 7.508], [2.663, 4.795, 4.411], [4.338, 0.414, 5.546], [1.818, 0.238, 7.734], [5.453, 9.793, 4.048], [0.881, 8.709, 0.77], [2.884, 7.111, 5.673], [10.914, 9.741, 4.953], [7.973, 8.342, 10.917], [6.864, 1.662, 10.165], [0.366, 6.6, 5.821], [8.218, 2.174, 1.362], [1.109, 6.208, 2.235], [10.471, 7.597, 10.125], [9.685, 5.98, 0.663], [0.765, 3.229, 5.754], [8.616, 11.156, 9.853], [2.074, 9.512, 5.771], [7.737, 11.127, 0.961], [10.596, 0.942, 0.258], [7.835, 1.276, 4.622], [1.524, 6.394, 10.972], [10.365, 1.121, 6.286], [9.135, 5.904, 6.227], [7.426, 6.956, 8.135], [4.436, 3.358, 10.543], [6.518, 4.116, 8.657], [9.438, 3.641, 7.353], [1.461, 8.197, 3.61], [9.239, 2.787, 10.095], [9.136, 5.319, 9.195], [9.668, 3.47, 4.884], [0.34, 4.158, 10.545], [2.764, 2.185, 6.553], [2.001, 11.172, 0.258], [6.545, 10.212, 8.255], [2.582, 3.887, 1.09], [4.685, 3.132, 5.098], [11.029, 3.874, 1.712], [1.363, 8.005, 8.324], [3.888, 9.984, 7.466], [4.211, 0.944, 0.628], [5.127, 1.866, 7.679], [6.089, 0.764, 2.821], [0.186, 2.276, 8.459], [4.233, 7.424, 7.741], [6.486, 8.407, 1.958], [0.346, 10.64, 2.551], [1.357, 2.567, 3.358], [0.136, 4.949, 7.804], [6.343, 5.474, 6.355], [0.131, 9.948, 10.001], [5.85, 3.296, 1.186], [1.308, 0.627, 5.045], [5.38, 9.921, 11.319]], "Ta": [[1.483, 6.383, 4.365], [10.926, 3.054, 3.393], [7.381, 8.793, 7.36], [3.693, 0.508, 7.441], [8.797, 1.308, 11.164], [10.724, 4.868, 6.035], [4.577, 0.064, 3.768], [6.192, 8.061, 3.762], [8.663, 2.025, 6.098], [2.751, 8.497, 7.183], [4.756, 6.52, 6.144], [0.223, 10.715, 0.702], [9.324, 9.027, 4.219], [2.732, 2.955, 4.7], [6.24, 3.521, 10.508], [1.038, 4.867, 0.795], [10.626, 3.797, 9.073], [9.657, 9.377, 10.066], [4.135, 2.651, 1.223], [1.263, 10.304, 4.26], [7.916, 5.189, 7.512], [3.738, 10.678, 10.867], [1.129, 8.072, 10.25], [0.761, 1.536, 6.791], [8.002, 0.789, 2.722], [5.393, 3.509, 6.771], [8.597, 6.412, 10.742]]}}, "structure_relaxed_by_dft": {"cubic_cell_side_angstrom": 11.342, "positions_angstrom": {"Al": [[6.996, 9.447, 0.645], [7.141, 0.392, 8.877], [0.377, 7.825, 2.152]], "O": [[7.254, 3.469, 6.306], [7.91, 7.549, 4.162], [7.312, 5.187, 11.075], [9.003, 9.025, 8.269], [2.862, 9.039, 10.253], [5.982, 8.057, 5.987], [4.017, 4.856, 6.99], [10.178, 7.955, 2.892], [9.891, 1.478, 3.127], [8.259, 9.426, 5.866], [3.993, 0.326, 9.348], [4.946, 6.65, 4.124], [2.955, 10.654, 3.168], [9.872, 9.781, 0.549], [0.021, 4.958, 4.117], [3.786, 2.096, 3.092], [8.536, 10.335, 3.237], [7.836, 1.158, 7.515], [2.642, 4.781, 4.405], [4.273, 0.448, 5.51], [1.798, 0.2, 7.704], [5.43, 9.789, 4.042], [0.877, 8.7, 0.749], [2.824, 7.102, 5.666], [10.889, 9.66, 4.945], [8.032, 8.285, 10.923], [6.842, 1.67, 10.188], [0.288, 6.626, 5.754], [8.217, 2.186, 1.372], [1.092, 6.191, 2.241], [10.469, 7.609, 10.066], [10.047, 5.886, 0.585], [0.679, 3.148, 5.654], [8.592, 11.15, 9.824], [2.118, 9.506, 5.719], [7.754, 11.11, 0.949], [10.609, 0.986, 0.232], [7.747, 1.263, 4.621], [1.487, 6.373, 10.931], [10.268, 1.078, 6.275], [9.084, 5.906, 6.231], [7.399, 6.972, 8.134], [4.478, 3.406, 10.544], [6.527, 4.133, 8.709], [9.383, 3.633, 7.357], [1.435, 8.193, 3.568], [9.19, 2.813, 10.072], [9.183, 5.348, 9.167], [9.6, 3.465, 4.889], [0.379, 4.064, 10.491], [2.701, 2.18, 6.538], [2.034, 11.134, 0.273], [6.511, 10.2, 8.266], [2.513, 3.901, 1.099], [4.698, 3.124, 5.124], [11.008, 3.762, 1.769], [1.324, 8.04, 8.285], [3.928, 9.98, 7.436], [4.199, 0.987, 0.624], [5.095, 1.875, 7.681], [6.074, 0.742, 2.765], [0.144, 2.199, 8.428], [4.199, 7.412, 7.727], [6.492, 8.399, 1.97], [0.32, 10.632, 2.524], [1.415, 2.497, 3.342], [0.17, 4.881, 7.733], [6.286, 5.482, 6.413], [0.152, 9.955, 9.958], [5.842, 3.344, 1.23], [1.223, 0.576, 5.025], [5.438, 9.926, 11.283]], "Ta": [[1.46, 6.372, 4.34], [10.948, 2.983, 3.478], [7.333, 8.788, 7.344], [3.672, 0.518, 7.418], [8.79, 1.313, 11.15], [10.66, 4.866, 6.007], [4.551, 0.088, 3.73], [6.165, 8.047, 3.778], [8.598, 2.027, 6.089], [2.74, 8.517, 7.172], [4.701, 6.507, 6.126], [0.235, 10.723, 0.671], [9.29, 8.971, 4.211], [2.76, 2.94, 4.686], [6.304, 3.537, 10.579], [0.914, 4.848, 0.788], [10.618, 3.738, 9.022], [9.65, 9.391, 10.005], [4.098, 2.711, 1.2], [1.25, 10.235, 4.205], [7.882, 5.185, 7.539], [3.771, 10.666, 10.864], [1.171, 8.065, 10.223], [0.719, 1.464, 6.731], [7.987, 0.781, 2.731], [5.372, 3.537, 6.807], [8.785, 6.387, 10.768]]}}, "run_times": ["melt and quench on the learned potential PET-MAD-S 1.6 (with VASP's single points, to correct its pressure), 6 runs (101 to 102 atoms): 6,941 to 7,999 s each on 4 vCPUs (AMD EPYC).", "r²SCAN+rVV10 relaxation in VASP, 6 runs (101 to 102 atoms): 764 to 1,691 s each on 16 vCPUs (AMD EPYC, Intel Xeon).", "r²SCAN response to a field in VASP, 4 runs (101 to 102 atoms): 1,306 to 3,380 s each on 16 vCPUs (AMD EPYC, Intel Xeon).", "r²SCAN+rVV10 force constants in VASP, 4 runs (101 to 102 atoms): 680 to 914 s each on 16 vCPUs (AMD EPYC, Intel Xeon).", "r²SCAN+rVV10 elastic constants in VASP, 6 runs (101 to 102 atoms): 897 to 1,923 s each on 16 vCPUs (AMD EPYC, Intel Xeon).", "HSE06 levels in VASP, 4 runs (101 to 102 atoms): 359 to 439 s each on 16 vCPUs (AMD EPYC, Intel Xeon).", "r²SCAN optical spectrum in VASP, 4 runs (101 to 102 atoms): 506 to 879 s each on 16 vCPUs (AMD EPYC, Intel Xeon)."]}